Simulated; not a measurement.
{"formula": "Ba3Pt3Ga", "space_group": "C2/m", "property": "relaxed structure and formation energy", "method": {"name": "r²SCAN", "program": "our DFT code", "known_error": "On alloys and other crystals with few anions or none in our tests, it missed measured formation enthalpies by 0.05 eV per atom and volumes by 1.5% on average. Its competing phases and elements may have used any of our builds. Put on one zero, their energies agreed within 0.13 meV per atom in nine of ten, but about one magnetic run in fifty ended in another state."}, "notes": ["The values with spin–orbit coupling rest on a further run, with no atom moved. All the others leave it out. In our tests on six compounds, our DFT code and VASP differed by 0.01 eV per atom on average in the coupling's effect on the formation energy.", "The hull is built from a list of measured and predicted phases of these elements, in the same method. Most of those were relaxed by a learned potential and then loosely by DFT, which in a few left the potential's cell as it was.", "In our tests the cohesive energies of 22 transition metals missed by 0.4 eV per atom on average, and a compound carries its elements' errors in proportion.", "The states at the Fermi level are averaged over about 0.1 eV.", "A label such as Ba1 counts that element's sites, in the structure's order.", "The formation energy is relative to bcc Ba, fcc Pt and α-Ga.", "Our list of phases has no other structure of this formula, so none was compared."], "caution": "Some of these results are doubtful; see the notes after them.", "values": {"formation_energy_eV_per_atom": -0.844, "energy_above_hull_meV_per_atom": 60, "cohesive_energy_eV_per_atom": 4.56, "band_gap_eV": 0.0, "states_at_fermi_level_per_eV_per_atom": 0.4, "unenhanced_sommerfeld_coefficient_mJ_per_K2_per_mol_of_atoms": 0.94, "density_g_per_cm3": 8.91, "volume_Å3_per_atom": 28.39, "magnetic_order": "none", "formation_energy_with_spin_orbit_eV_per_atom": -0.799, "band_gap_with_spin_orbit_eV": 0.0, "states_at_fermi_level_with_spin_orbit_per_eV_per_atom": 0.43, "dimensions_of_bonding": 3, "is_polar": false, "nearest_neighbours_Å": {"Pt–Ga": 2.49, "Pt–Pt": 2.87, "Ba–Pt": 3.15}, "neighbours": {"Ba1": "7 Pt at 3.15 to 3.89 Å, 4 Ga (2 at 3.38, 1 at 3.45 and 1 at 3.72 Å) and 3 Ba (1 at 3.80 and 2 at 4.09 Å)", "Ba2": "7 Pt at 3.28 to 3.47 Å and 6 Ba at 3.92 to 4.20 Å", "Ba3": "6 Pt at 3.21 to 3.67 Å, 2 Ga at 3.51 Å and 5 Ba (1 at 3.92, 2 at 4.09 and 2 at 4.13 Å)", "Pt1": "3 Ga (2 at 2.49 and 1 at 2.58 Å), 2 Pt at 3.11 Å and 6 Ba at 3.15 to 3.89 Å", "Pt2": "2 Pt at 2.87 and 2.88 Å (110° apart) and 7 Ba at 3.21 to 3.47 Å", "Pt3": "1 Ga at 2.55 Å, 1 Pt at 2.88 Å (Ga–Pt–Pt 118°) and 7 Ba at 3.24 to 3.67 Å", "Ga": "4 Pt (2 at 2.49, 1 at 2.55 and 1 at 2.58 Å) and 5 Ba (2 at 3.38, 1 at 3.45 and 2 at 3.51 Å)"}, "lowest_mixture_of_other_formulas": [{"formula": "BaPt", "space_group": "P6_3/mmc", "share_of_atoms": 0.571, "formation_energy_eV_per_atom": -0.893, "structure_is_from": "the Materials Project"}, {"formula": "BaPtGa", "space_group": "P2_13", "share_of_atoms": 0.429, "formation_energy_eV_per_atom": -0.92, "structure_is_from": "OQMD"}], "energy_above_that_mixture_meV_per_atom": 60}, "structure": {"cell": {"a": 11.934, "b": 4.506, "c": 15.782, "beta": 110.47}, "sites": [["Ba", "4i", 0.0195, 0, 0.3857], ["Ba", "4i", 0.1004, 0, 0.9238], ["Ba", "4i", 0.2412, 0, 0.2226], ["Pt", "4i", 0.3008, 0, 0.4558], ["Pt", "4i", 0.391, 0, 0.9232], ["Pt", "4i", 0.4435, 0, 0.7581], ["Ga", "4i", 0.2671, 0, 0.6087]], "relaxed_in": "r²SCAN", "before_relaxation": {"source": "a calculated one from the Alexandria database", "space_group": "C2/m", "cell": {"a": 11.969, "b": 4.601, "c": 15.782, "beta": 111.51}, "sites": [["Ba", "4i", 0.0239, 0, 0.3853], ["Ba", "4i", 0.0996, 0, 0.923], ["Ba", "4i", 0.2482, 0, 0.2279], ["Pt", "4i", 0.3335, 0, 0.4528], ["Pt", "4i", 0.3927, 0, 0.9215], ["Pt", "4i", 0.4322, 0, 0.7541], ["Ga", "4i", 0.2628, 0, 0.5946]]}}, "notes_on_the_results": {"notes": ["DFT reaches this structure both by itself and after a learned potential has taken the relaxation's first steps. No distortion of lower symmetry was looked for, except any that an order of spins or orbitals brings, so the crystal may be unstable against one.", "The crystal's relaxation moved far from the starting structure.", "No lower state came from starting with parallel spins."]}, "run_times": {"relaxation_and_ground_state": ["The learned potential PET-MAD, first guess at the structure, which DFT may not use (14 atoms): 13 s on 4 vCPUs (AMD EPYC).", "Our DFT code, r²SCAN single point, 2 runs (14 atoms, 25 k-points, spin-polarised): 38 s each on 4 vCPUs (Intel Xeon).", "Our DFT code, r²SCAN single point, 4 runs (14 atoms): from 11 s (108 k-points, light settings) to 33 s (288 k-points) on 16 vCPUs (Intel Xeon), summing to 83 s.", "Our DFT code, r²SCAN relaxation, 3 runs (14 atoms): from 10 s (36 k-points, 5 steps) to 59 s (120 k-points, 6 steps) on 16 vCPUs (Intel Xeon), summing to 2.0 min.", "Our DFT code, r²SCAN single point with band energies (14 atoms, 120 k-points, bands at 183 k-points): 38 s on 16 vCPUs (Intel Xeon).", "Our DFT code, r²SCAN single point with density of states (14 atoms, 64 k-points, 512-point k-mesh for the density of states): 22 s on 16 vCPUs (Intel Xeon).", "Our DFT code, r²SCAN+SOC single point with density of states (14 atoms, 64 k-points, 512-point k-mesh for the density of states): 2.2 min on 16 vCPUs (Intel Xeon).", "Together these used 1.9 vCPU-hours."]}}